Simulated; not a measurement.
{"formula": "(NH4)2NaAlF6", "space_group": "Fm-3m", "property": "quasiparticle band gap", "method": {"name": "G₀W₀ from r²SCAN, without phonons or spin–orbit coupling", "program": "dft", "known_error": "In our tests on 11 crystals to which it gave over 7 eV, G₀W₀ from r²SCAN missed the measured band gap by 0.45 eV on average and by up to 0.9, and was too wide in all five oxides and too narrow in three of four fluorides."}, "notes": ["Excitons absorb light below this gap: in our calculations on halides by 0.1 eV in a network with a narrow gap, as in PbI₂, and by 0.5 to 2.3 eV where the gap is wide or the complexes are separate, as in NaCl, LiF and Cs₂TiBr₆.", "The DFT code gives the quasiparticle levels, and our own scripts extrapolate them in plane waves and k-points and interpolate them onto a denser mesh of k-points."], "caution": "Some of these results are doubtful; see the notes after them.", "structure": {"cell": {"a": 8.364}, "sites": [["Na", "4a", 0, 0, 0], ["Al", "4b", 0.5, 0.5, 0.5], ["N", "8c", 0.25, 0.25, 0.25], ["H", "32f", 0.3204, 0.3204, 0.3204], ["F", "24e", 0.2832, 0, 0]], "relaxed_in": "r²SCAN", "starting_structure": "a measured one from the Crystallography Open Database"}, "values": {"band_gap_eV": 11.76, "gap_type": "direct, or nearly so", "valence_top_at": "Γ", "conduction_bottom_at": "Γ", "least_direct_gap_eV": 11.76, "numerical_error_eV": 0.15, "quasiparticle_weight_at_valence_top": 0.82, "quasiparticle_weight_at_conduction_bottom": 0.9, "gap_between_the_same_states_in_r²SCAN_eV": 7.63, "gap_between_the_same_states_with_bare_exchange_eV": 19.3}, "ground_state": {"method": "r²SCAN", "program": "dft", "energy_above_hull_meV_per_atom": 0, "band_gap_eV": 7.63, "magnetic_order": "none"}, "notes_on_the_results": {"notes": ["Other k-points, in another valley or along a flat band, lie so near an edge in energy that whether the gap is direct is too close to tell. Taken at face value, the valence band is 0.01 eV lower at X than at Γ.", "On 64 k-points, with the screening and the empty bands cut off at 100 eV, G₀W₀'s gap is an unconverged 11.06 eV. Extrapolating the mesh, from 16 and 64 points, changes that by −0.01 eV. Extrapolating the basis, by runs with harder PAW files and cutoffs of up to 260 eV on a coarser mesh, and by a remainder that is fitted to higher cutoffs in small cells, changes it by +0.71 eV. The numerical error is about ±0.15 eV, mostly from the basis.", "Leaving out phonons usually makes so wide a gap wider than the real one, but G₀W₀ itself can fall short here, and the two errors then partly cancel: against measured gaps with the phonons' narrowing removed, G₀W₀ from r²SCAN was 0.3 eV too narrow in MgO and 0.9 in LiF."]}, "run_times": {"this_property": ["G₀W₀@r²SCAN quasiparticle energies with their ground state, 6 runs (18 atoms): from 7 s (4 k-points, 368 bands, 100 eV screening cutoff) to 24 s (4 k-points, 1,433 bands, 260 eV screening cutoff) on 4 vCPUs (AMD EPYC), summing to 80 s.", "r²SCAN single point with band energies (18 atoms, 4×4×4 k-mesh, bands at 4 k-points): 6 s on 4 vCPUs (AMD EPYC).", "Together these used 5.7 vCPU-minutes."]}}